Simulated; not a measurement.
{"formula": "C10H10AgN3O5", "space_group": "P-1", "property": "Bader charges", "method": {"name": "r²SCAN+rVV10, with Bader's analysis of the density", "program": "our DFT code", "known_error": "In our tests on over 100 crystals, our DFT code's and VASP's mean charges of an element differed by 0.01 e in the median, and by about 0.3 e at most, in perchlorates, where our DFT code's match a calculation with all the electrons."}, "notes": ["Sites are numbered by element in the order of the structure's list, and are given only where an element's atoms differ by 0.05 e or more.", "A Bader charge is not an oxidation state: in a salt it's usually smaller, and in an alloy it also counts how the atoms share the space.", "Our own script averages the atoms' charges, and gives any maximum of the density on a bond between two like atoms of a non-metal or metalloid to those atoms.", "The remaining notes are on the crystal's structure and ground state.", "r²SCAN+rVV10 puts Cu's and Ag's filled d levels too high, so such a compound's gap is typically 0.6 to 1.1 eV too narrow, and can close."], "values": {"mean_charges_e": {"Ag": 0.61, "C": 0.32, "O": -0.83, "N": -0.57, "H": 0.2}, "charges_of_unlike_sites_e": {"C1": 0.51, "C2": -0.02, "C3": 0.54, "C4": 0.55, "C5": -0.02, "C6": 0.59, "C7": 0.52, "C8": 0.6, "C9": -0.02, "C10": -0.01, "O1": -0.59, "O2": -1.22, "O3": -0.59, "O4": -0.53, "O5": -1.22, "N1": -1.31, "N2": -1.3, "N3": 0.88, "H1": 0.07, "H2": 0.09, "H3": 0.08, "H4": 0.13, "H5": 0.64, "H6": 0.1, "H7": 0.1, "H8": 0.11, "H9": 0.08, "H10": 0.64}, "mean_basin_volumes_Å3": {"Ag": 23.3, "C": 9.9, "O": 15.7, "N": 10.3, "H": 5.0}}, "structure": {"cell": {"a": 8.049, "b": 8.308, "c": 10.4, "alpha": 70.72, "beta": 75.84, "gamma": 59.77}, "sites": [["Ag", "2i", 0.1179, 0.4202, 0.2988], ["C", "2i", 0.0177, 0.7463, 0.0314], ["C", "2i", 0.0859, 0.1303, 0.0802], ["C", "2i", 0.1936, 0.3854, 0.889], ["C", "2i", 0.204, 0.0257, 0.487], ["C", "2i", 0.2485, 0.136, 0.0967], ["C", "2i", 0.2572, 0.8715, 0.6023], ["C", "2i", 0.2737, 0.2023, 0.5776], ["C", "2i", 0.3052, 0.2649, 0.9987], ["C", "2i", 0.3184, 0.8885, 0.7094], ["C", "2i", 0.3252, 0.0562, 0.6963], ["O", "2i", 0.2122, 0.6323, 0.3979], ["O", "2i", 0.2499, 0.709, 0.6153], ["O", "2i", 0.3788, 0.5638, 0.208], ["O", "2i", 0.4343, 0.7231, 0.3071], ["O", "2i", 0.4614, 0.2729, 0.0136], ["N", "2i", 0.036, 0.3795, 0.875], ["N", "2i", 0.214, 0.1864, 0.475], ["N", "2i", 0.3439, 0.6407, 0.3044], ["H", "2i", 0.0382, 0.0308, 0.154], ["H", "2i", 0.1465, 0.7446, 0.0476], ["H", "2i", 0.1543, 0.0183, 0.4023], ["H", "2i", 0.2326, 0.4882, 0.811], ["H", "2i", 0.2294, 0.7002, 0.528], ["H", "2i", 0.2818, 0.3336, 0.5626], ["H", "2i", 0.3333, 0.0395, 0.182], ["H", "2i", 0.3631, 0.7702, 0.7994], ["H", "2i", 0.3712, 0.0742, 0.7777], ["H", "2i", 0.5031, 0.3467, 0.9277]], "relaxed_in": "r²SCAN+rVV10", "starting_structure": "a measured one from the Crystallography Open Database"}, "ground_state": {"method": "r²SCAN+rVV10", "program": "our DFT code", "energy_above_hull_meV_per_atom": 372, "magnetic_order": "none"}, "run_times": {"this_property": ["Our DFT code, r²SCAN+rVV10 single point with Bader charges (58 atoms, 80 k-points): 69 s on 16 vCPUs (Intel Xeon)."]}}